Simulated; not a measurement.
{"formula": "VPt12Zn3", "space_group": "P4/mmm", "property": "Bader charges", "method": {"name": "r²SCAN, with Bader's analysis of the density", "program": "our DFT code", "known_error": "In our tests on over 100 crystals, our DFT code's and VASP's mean charges of an element differed by 0.01 e in the median, and by about 0.3 e at most, in perchlorates, where our DFT code's match a calculation with all the electrons."}, "notes": ["Sites are numbered by element in the order of the structure's list, and are given only where an element's atoms differ by 0.05 e or more.", "A Bader charge is not an oxidation state: in a salt it's usually smaller, and in an alloy it also counts how the atoms share the space.", "Our own script averages the atoms' charges, and gives any maximum of the density on a bond between two like atoms of a non-metal or metalloid to those atoms.", "Electrons between the atoms, as in an electride, count as an atom's unless the density has a maximum there.", "The values leave out spin–orbit coupling.", "The remaining notes are on the crystal's structure and ground state.", "r²SCAN can give a metal moments that are too large, or that the real one lacks, and can choose the wrong order."], "caution": "The crystal's structure or ground state is in some doubt; see the notes after the results.", "values": {"mean_charges_e": {"V": 1.45, "Pt": -0.32, "Zn": 0.79}, "charges_of_unlike_sites_e": {"Pt1": -0.41, "Pt2": -0.27, "Pt3": -0.29, "Pt4": -0.37, "Pt5": -0.27}, "mean_basin_volumes_Å3": {"V": 8.9, "Pt": 16.5, "Zn": 9.8}}, "structure": {"cell": {"a": 3.891, "c": 15.577}, "sites": [["V", "1a", 0, 0, 0], ["Pt", "1c", 0.5, 0.5, 0], ["Pt", "1d", 0.5, 0.5, 0.5], ["Pt", "2h", 0.5, 0.5, 0.2486], ["Pt", "4i", 0, 0.5, 0.1223], ["Pt", "4i", 0, 0.5, 0.3747], ["Zn", "1b", 0, 0, 0.5], ["Zn", "2g", 0, 0, 0.2519]], "relaxed_in": "r²SCAN", "starting_structure": "a calculated one from the Alexandria database"}, "ground_state": {"method": "r²SCAN", "program": "our DFT code", "energy_above_hull_meV_per_atom": 1, "magnetic_order": "antiferromagnetic", "kind_of_order_is_decided_in_this_method": false}, "notes_on_the_results": {"notes": ["The remaining notes are on the crystal's structure and ground state.", "The magnetic order is undecided, since the lowest states are too close to rank with confidence."]}, "run_times": {"this_property": ["Our DFT code, r²SCAN single point with Bader charges (32 atoms, 576 k-points, spin-polarised): 3.7 min on 16 vCPUs (AMD EPYC)."]}}